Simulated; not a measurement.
{"formula": "BaAg2MgV2O8", "space_group": "P-3", "property": "point defect", "of": {"defect": "O vacancy", "site": ["O", "6g", 0.0897, 0.3331, 0.6757]}, "method": {"name": "HSE06 supercell at one k-point, with the atoms held where r²SCAN left them after a search in PBEsol, and corrected for its size", "program": "VASP 6.6.1, with our DFT code for the band gap and the permittivities, and pydefect 0.10.1 for the correction", "known_error": "Seven anion vacancies' levels were 0.5 eV from measured ones on average."}, "notes": ["In such a compound of V, HSE06's gap may be too wide as well as too narrow, and the levels' depths err with it.", "The remaining notes are on the crystal's structure and ground state.", "r²SCAN puts Cu's and Ag's filled d levels too high, so such a compound's gap is typically 0.8 to 1.5 eV too narrow, and can close."], "caution": "Some of these results are doubtful; see the notes after them.", "values": {"host_band_gap_eV": 4.42, "stable_charges": [2, 1, 0, -1], "transition_levels": [{"charges": "+2/+1", "above_valence_band_eV": 2.13, "below_conduction_band_eV": 2.29}, {"charges": "+1/0", "above_valence_band_eV": 2.63, "below_conduction_band_eV": 1.8}, {"charges": "0/-1", "above_valence_band_eV": 3.27, "below_conduction_band_eV": 1.15}]}, "structure": {"cell": {"a": 5.509, "c": 7.215}, "sites": [["Ag", "2d", "1/3", "2/3", 0.3175], ["Ba", "1a", 0, 0, 0], ["Mg", "1b", 0, 0, 0.5], ["V", "2d", "1/3", "2/3", 0.7489], ["O", "2d", "1/3", "2/3", 0.9815], ["O", "6g", 0.0897, 0.3331, 0.6757]], "relaxed_in": "r²SCAN", "starting_structure": "a calculated one from the Materials Cloud three-dimensional crystals database, as copied in the data set Massive Atomic Diversity"}, "ground_state": {"method": "r²SCAN", "program": "our DFT code", "energy_above_hull_meV_per_atom": 0, "magnetic_order": "none"}, "notes_on_the_results": {"notes": ["Charges from +2 to −2 were calculated, in a supercell of 84 atoms whose images lie 9.5 Å apart. There, at one mean-value k-point, away from Γ, VASP relaxed 15 defect structures with PBEsol, and then, with r²SCAN, the best at each charge that the defect held. A relaxation stops, often at its first step in the second functional, once it is predicted to gain under 4 meV more in the first or 8 meV in the second, and that gain is counted. One that runs out of steps may have up to 50 meV left. The size correction (after Kumagai and Oba) uses a static permittivity of 10.4 to 16.7 by axis. Of two sites it is on the one that is lowest at a charge of +2, by 0.29 eV in PBEsol. Its other charges were started only there, and on another site its levels may differ.", "VASP then ran HSE06 on four of the defect's structures and on the perfect cell, with the atoms held. Those are the states that were stable in r²SCAN or might become so, and the hybrid hasn't tested any other charge. The valence-band top is the perfect cell's highest level, moved by r²SCAN's step from its k-point to the true top, and the gap of 4.4 eV is HSE06's by our DFT code.", "As the Fermi level rises through the gap, the defect's charge goes from +2 to +1, then 0, then −1. (+2/+1) lies 2.13 eV above the valence-band top and 2.29 eV below the conduction-band bottom. (+1/0) lies 2.63 eV above the valence-band top and 1.80 eV below the conduction-band bottom. (0/−1) lies 3.27 eV above the valence-band top and 1.15 eV below the conduction-band bottom.", "Counting from the valence-band top, the study from r²SCAN's energies, in the same gap, has (+2/+1) at 2.38 eV; (+1/0) at 2.43 eV; (0/−1) at 3.51 eV.", "At a charge of +2, one O atom nearby moves 2.4 Å, into the empty site (so that the vacancy is then on that atom's site), and then has 1 V at 1.69 Å. At a charge of +1, with one unpaired electron and 81% of the atoms' spin on one V, one O atom nearby moves 2.6 Å, into the empty site (so that the vacancy is then on that atom's site), and then has 1 V at 1.74 Å. At a charge of 0, its nearest V (at first 1.73 Å away) moves about 0.25 Å outwards, and its nearest Mg (at first 2.08 Å away) moves about 0.15 Å outwards. At a charge of −1, with one unpaired electron and 88% of the atoms' spin on one V, one Ag atom nearby moves 1.1 Å towards the site, and then has 3 O at 2.33 to 2.81 Å, 1 V at 2.60 Å, 1 Ag at 2.81 Å and 1 Mg at 2.82 Å, while one other Ag atom moves 0.8 Å towards the site.", "At a charge of +1, HSE06 leaves a force of 0.8 eV/Å, net of any in the perfect cell, on an atom, so that state might gain up to some tenths of an eV by relaxing.", "At a charge of +2 and +1 the vacancy has moved from the site that is named to a neighbouring one, which may be of another kind. Only the nearest neighbours are listed, so longer bonds may be left out."]}, "run_times": {"this_property": ["Our DFT code, r²SCAN single point (14 atoms, 4×4×4 k-mesh): 8 s on 4 vCPUs (AMD EPYC).", "Our DFT code, HSE06 single point with band energies (14 atoms, 24 k-points, bands at 2 k-points): 29 s on 16 vCPUs (AMD EPYC).", "Our DFT code, r²SCAN single point with band energies (14 atoms, 108 k-points, bands at 4 k-points): 10 s on 4 vCPUs (AMD EPYC).", "Our DFT code, r²SCAN DFPT Γ-point phonons, permittivity and Born charges with their ground state (14 atoms, 4×4×4 k-mesh, further k-points of its own for the field's response): 22 s on 16 vCPUs (AMD EPYC).", "Our DFT code, r²SCAN DFPT Γ-point phonons with their ground state (14 atoms, 192 k-points): 46 s on 16 vCPUs (AMD EPYC).", "pydefect, finite-size charge corrections, 18 runs: 2 to 3 s each on 4 vCPUs, summing to 44 s.", "Its runs, timed or not, include those on the perfect crystal, and the semilocal search for the defect's structures."]}}